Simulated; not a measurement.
{"formula": "La2Au3ZnAl4", "space_group": "P-4m2", "property": "orbital make-up of the electronic states", "method": {"name": "r²SCAN, with Löwdin's projections of the states", "program": "our DFT code", "known_error": "In our tests on 61 crystals, our DFT code and VASP agreed within 0.05 eV on a centre and 1 point on a share nine times in ten, but another choice of orbitals often changes a share by 10 to 60% of itself, and typically moves a centre by 0.1 eV, or by 0.3 for an early metal's d and 0.7 for a metal's p."}, "notes": ["Our DFT code projects the states on free atoms' orbitals, made orthogonal by Löwdin's method, and our own script averages over energy, so counts and shares are approximate.", "A shell's centre is the mean energy of the middle 80% of its filled states, over all its element's atoms, and its marks are the means around their 10% and 90% points. Its count includes its share of the bonds, so a formally empty shell has one too.", "In our tests against measurement (in arXiv:1505.05245 and arXiv:2007.11150), r²SCAN put the d states of Zn and Cd 1.6 to 3.2 eV too high.", "Energies are from the Fermi level, and states are counted down to −12 eV, or −17 for La 5d, Zn 3d and Al 3p. A shell may have gaps between its marks, so its centre is a mean and needn't be a level. Weight in a distant band can pull a mark far out, and the centre too.", "Densities of states are of both spins, and are converged to about 5%, except beside narrow peaks and in dips. Those at the Fermi level are averaged over about 0.1 eV, so beside a steep edge they take in its tail.", "The rest of the states lies in shells that aren't named, such as most elements' outer s, or in no orbital, as between the atoms. Most metals' empty p shells aren't projected on, so their neighbours' counts and shares take in part of that weight.", "The d shell of La is wide enough to take in part of the neighbours' states, so its weight in the filled states and at the Fermi level can be too high.", "The f shell of La is empty in the free atom, so its count is mixed in from other states, and its weight in the filled states and at the Fermi level depends much on the projection.", "These states are calculated without spin–orbit coupling, which would split Au 5d."], "structure": {"cell": {"a": 4.412, "c": 10.576}, "sites": [["La", "2g", 0, 0.5, 0.247], ["Au", "1a", 0, 0, 0], ["Au", "2g", 0, 0.5, 0.6289], ["Zn", "1b", 0.5, 0.5, 0], ["Al", "1c", 0.5, 0.5, 0.5], ["Al", "1d", 0, 0, 0.5], ["Al", "2g", 0, 0.5, 0.869]], "relaxed_in": "r²SCAN", "starting_structure": "a calculated one from the Alexandria database"}, "values": {"filled_shells": {"La 5d": {"electrons_per_atom": 2.3, "centre_eV": -2.18, "lower_mark_eV": -6.5, "upper_mark_eV": -0.2}, "La 4f": {"electrons_per_atom": 0.1, "centre_eV": -1.82, "lower_mark_eV": -5.6, "upper_mark_eV": -0.2}, "Au 5d": {"electrons_per_atom": 9.5, "centre_eV": -5.42, "lower_mark_eV": -6.3, "upper_mark_eV": -4.3}, "Zn 3d": {"electrons_per_atom": 9.9, "centre_eV": -7.46, "lower_mark_eV": -7.7, "upper_mark_eV": -7.0}, "Al 3p": {"electrons_per_atom": 2.4, "centre_eV": -2.83, "lower_mark_eV": -6.8, "upper_mark_eV": -0.4}}, "states_at_the_fermi_level_per_eV_per_atom": 0.45, "mean_states_per_eV_per_atom_in_ranges_from_the_fermi_level": {"−1.5 to 0 eV": 0.56, "−0.3 to 0 eV": 0.51, "0 to 0.3 eV": 0.4, "0 to 1.5 eV": 0.32}, "shares_at_the_fermi_level_percent": {"La 5d": 40, "Al 3p": 35, "Au 5d": 6, "La 4f": 4, "the rest": 15}, "states_at_the_fermi_level_per_eV_per_atom_of_its_element": {"La 5d": 0.91, "La 4f": 0.088, "Au 5d": 0.088, "Zn 3d": 0.012, "Al 3p": 0.39}}, "ground_state": {"method": "r²SCAN", "program": "our DFT code", "energy_above_hull_meV_per_atom": 0, "magnetic_order": "none"}, "notes_on_the_results": {"notes": ["Within 1.5 eV of the Fermi level the density of states, per eV and atom and averaged over about 0.1 eV, is highest (0.76) at −0.70 eV. It stays above half of that from −1.63 to +0.38 eV, which reaches beyond those 1.5 eV. Within 1.5 eV of the Fermi level it is lowest (0.25) at +1.15 eV."]}, "run_times": {"this_property": ["Our DFT code, r²SCAN single point with density of states (10 atoms, 256 k-points, 1,575-point k-mesh for the density of states): 21 s on 16 vCPUs (AMD EPYC)."]}}